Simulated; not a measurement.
{"formula": "CuCNH2S2", "space_group": "P2_12_12_1", "property": "refractive index and optical absorption", "method": {"name": "r²SCAN by independent particles, moved to HSE06's gap, without excitons, local fields, phonons or spin–orbit coupling", "program": "dft", "known_error": "In our tests on 54 crystals with direct gaps over 1.2 eV, it missed the refractive index measured below the gap by 3% on average, while Abbe numbers were about a quarter too high, and absorption near the edge was often only half the measured."}, "notes": ["Local fields, which are strong in a molecule or a molecular ion, would lower the index most along its bonds, and can halve the birefringence.", "The onsets share the error of HSE06's gap. In our tests on 80 compounds of Cu or Ag, HSE06 missed the measured gap by 0.35 eV on average, and was usually too narrow.", "Coordinates of k are in the reciprocal axes of the conventional cell.", "The remaining notes are on the crystal's structure and ground state.", "r²SCAN puts Cu's and Ag's filled d levels too high, so such a compound's gap is typically 0.6 to 1.1 eV too narrow, and can close."], "values": {"refractive_index_at_long_wavelengths": 2.26, "electronic_permittivity": 5.12, "refractive_index_at_589_nm": 2.45, "refractive_index_at_589_nm_by_polarisation": {"along a": 2.69, "along b": 2.14, "along c": 2.49}, "birefringence_at_long_wavelengths": 0.398, "birefringence_at_589_nm": 0.549, "abbe_number": 6.7, "onset_of_direct_absorption_at_1_per_μm_eV": 2.88, "onset_above_band_gap_eV": 0.13, "onset_of_direct_absorption_at_10_per_μm_eV": 3.04, "direct_absorption_at_589_nm_per_μm": 0, "efficiency_of_an_ideal_solar_cell_0.5_μm_thick_by_direct_absorption_percent": 5.8}, "structure": {"cell": {"a": 5.922, "b": 6.651, "c": 9.5}, "sites": [["Cu", "4a", 0.0876, 0.2397, 0.1295], ["C", "4a", 0.0841, 0.0665, 0.7953], ["N", "4a", 0.0013, 0.0905, 0.6674], ["H", "4a", 0.0951, 0.0618, 0.5801], ["H", "4a", 0.1578, 0.6436, 0.846], ["S", "4a", 0.0889, 0.6066, 0.5619], ["S", "4a", 0.14, 0.0183, 0.3152]], "relaxed_in": "r²SCAN", "starting_structure": "a calculated one from the Materials Project"}, "ground_state": {"method": "r²SCAN", "program": "dft", "energy_above_hull_meV_per_atom": 93, "magnetic_order": "none"}, "notes_on_the_results": {"notes": ["Every transition is moved up by 0.99 eV, which makes the least direct gap 2.84 eV, as in HSE06. The band gap in HSE06 is 2.74 eV, and without phonons nothing is absorbed between the two.", "The transition across r²SCAN's least direct gap, at a point near k = (0.36, 0.06, 0), is weak: its Kane energy 2|p|²/m is 0.03 eV, as a mean over polarisations (0.06 along a, 0.00 along b and 0.04 along c). No transition at that point up to 3.0 eV higher has a mean Kane energy of 1 eV.", "Some polarisation reaches 1 per μm at 2.85 eV, and at 2.97 eV all of them do, a spread of 0.12 eV. By axis, it is first reached at 2.85 eV along a, 2.97 eV along b and 2.95 eV along c.", "Up to 10 eV, the mean ε₂, smoothed, has peaks of 5.7 at 3.3 eV, 4.6 at 6.3 eV and 4.6 at 8.8 eV.", "Sunlight (AM1.5G) offers 3.6 mA/cm² above the band gap of 2.74 eV, of which a film 500 nm thick on a mirror, with no reflection at its front, absorbs 2.6 by direct transitions. With only the radiative loss of a perfect absorber with that gap, a film's efficiency would be 5.8%."]}, "run_times": {"this_property": ["HSE06 single point with band energies (28 atoms, 24 k-points, bands at 7 k-points): 70 s on 16 vCPUs (AMD EPYC).", "r²SCAN single point with independent-particle optics, 2 runs (28 atoms, 48 k-points): 47 s (1 k-point for the optics, 40 empty bands) and 11 min (82 empty bands) on 4 vCPUs (AMD EPYC).", "Together these used 65 vCPU-minutes."]}}